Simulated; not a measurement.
{"formula": "CeSn3", "space_group": "Pm-3m", "property": "the elastic constants, and the bulk, shear and Young's moduli", "method": {"name": "small strains, starting from the crystal as relaxed in r²SCAN", "program": "VASP 6.6.1", "run_in": "r²SCAN", "as_run": ["VASP strained the relaxed crystal, in r²SCAN."], "in_general": "The cell is strained slightly along each independent direction, its atoms are relaxed, and the elastic constants are read from the stresses, in the ground state's own method and magnetic order. The moduli are Hill's means for a dense polycrystal at 0 K. They say how a perfect crystal gives at first, and nothing of when it yields or breaks. Our DFT code, VASP or ABINIT gives the forces and stresses, and our own scripts fit the constants to them. Outside our DFT code they also relax the atoms, and they correct VASP's stress for its cutoff."}, "notes": ["VASP strained the relaxed crystal, in r²SCAN."], "caution": "Some of these results are doubtful; see the notes after them.", "structure": {"cell": {"a": 4.724}, "sites": [["Ce", "1a", 0, 0, 0], ["Sn", "3c", 0, 0.5, 0.5]], "relaxed_in": "r²SCAN", "starting_structure": "a measured one from the Crystallography Open Database"}, "values": {"bulk_modulus_in_GPa": null, "shear_modulus_in_GPa": null, "Young's_modulus_in_GPa": null}, "notes_on_the_results": {"notes": ["Stiffness: no reliable result. A strained cell lies 1.3 meV per atom lower than it would if its stress were linear in the strain, so the stresses give no reliable elastic constants. That can happen where a strain lets an open shell's orbitals or spins settle into another state, or where the crystal is near an instability.", "A linear fit to the stresses all the same gives, in GPa, C₁₁ = 84.4, C₁₂ = 53.3, C₄₄ = 36.9 (atoms relaxed under strains of about 2%). Hill's mean of those gives a bulk modulus of 63.7 GPa and a shear modulus of 26.1 GPa. These numbers may be far off, and don't count as results."]}, "run_times": {"this_calculation": ["The learned potential PET-OMat, finite-difference Hessian to precondition DFT's relaxation, 3 runs (8 atoms): 1 to 2 s each on 4 vCPUs (AMD EPYC), summing to 4 s.", "VASP, r²SCAN relaxation in a fixed cell for the elastic constants, 2 runs (8 atoms, 10×10×10 k-mesh, spin-polarised, 1 step): 18 to 22 min each on 32 vCPUs.", "VASP, r²SCAN relaxation in a fixed cell for the elastic constants (8 atoms, 10×10×10 k-mesh, spin-polarised, 1 step): 7.0 min on 16 vCPUs (AMD EPYC).", "Together these used 23 vCPU-hours."]}}